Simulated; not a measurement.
{"formula": "Hf4RuRh3", "space_group": "P4/mmm", "property": "optical response and colour of a metal", "method": {"name": "r²SCAN", "program": "dft", "known_error": "In our tests on 21 metals, its reflectance near 633 nm missed the measured one by 4 percentage points in the median, but by 19 to 28 in copper, TiN and AuAl₂, and in an earlier test by 38 in VN."}, "notes": ["The spectrum is that of independent particles, without local fields or spin–orbit coupling. The free electrons' damping isn't calculated, but taken as 0.1 eV. The transitions between bands are smeared by 0.1 eV, and their lifetimes, which would smooth peaks and dips, are left out.", "A reflectance is a flat surface's at normal incidence, and the colour is that of its mirror reflection in daylight. They and ε are means over polarisations. The film is free-standing and has that mean ε, and the sunlight is AM1.5G. The sphere is far smaller than the wavelength, and a value for a range is a mean over photon energy. The dip is the lowest clear local minimum from 390 to 750 nm, and its place is only rough.", "The lowest plasmon is taken as the first energy at which ε₁ rises through zero with an ε₂ under 2, or under 5 if that zero is sharp. The strongest peak of energy loss can lie far higher. Over 8 eV ε₁ often grazes zero, so the plasmon can be many eV wide, and another zero could have counted. Its energy hasn't been tested against measurement."], "values": {"unscreened_plasma_energy_of_free_electrons_eV": 5.8, "least_unscreened_plasma_energy_over_polarisations_eV": 5.62, "polarisation_of_plasmon_and_onset": "none, as they are those of the mean ε", "lowest_plasmon_eV": 12.31, "interband_onset_eV": null, "reflectance_percent": {"450 nm": 35, "550 nm": 37, "633 nm": 48, "650 nm": 49}, "permittivity_at_633_nm": {"ε1": -1.9, "ε2": 11}, "dip_in_reflectance": {"wavelength_nm": 500, "reflectance_percent": 34}, "interband_ε2": {"0.5 eV": 50, "0.75 eV": 28, "1 eV": 13, "1.25 eV": 11, "1.5 eV": 14, "2 eV": 9.9, "3 eV": 10, "5 eV": 13}, "plasmonic_quality_−ε1/ε2_at_633_nm": 0.18, "colour_CIELAB": {"L*": 68, "a*": 8, "b*": 4, "C*": 9}, "sunlight_absorbed_by_an_opaque_piece_percent": 42, "daylight_through_a_10_nm_film_percent": 43, "width_of_hyperbolic_range_eV": 0.0, "absorption_of_a_small_sphere_in_water_um2_per_um3": {"400 to 700 nm": 17, "700 to 1350 nm": 7.7}, "mean_interband_ε2_from_800_to_2500_nm": 20}, "structure": {"cell": {"a": 3.265, "c": 12.843}, "sites": [["Hf", "2g", 0, 0, 0.1248], ["Hf", "2g", 0, 0, 0.3752], ["Ru", "1c", 0.5, 0.5, 0], ["Rh", "1d", 0.5, 0.5, 0.5], ["Rh", "2h", 0.5, 0.5, 0.2505]], "relaxed_in": "r²SCAN", "starting_structure": "a guess, made by putting other elements into a known structure and scaling its cell"}, "ground_state": {"method": "r²SCAN", "program": "dft", "energy_above_hull_meV_per_atom": 57, "magnetic_order": "none"}, "notes_on_the_results": {"notes": ["The free electrons' plasma energy is 5.80 eV (5.9 across c and 5.6 along c). The mean ε₁ first rises through zero at 2.13 eV, but with an ε₂ of 9.4 that is too damped to count as a plasmon. The lowest zero that is sharp, or has little loss, is the plasmon at 12.31 eV.", "Up to 8 eV, the mean ε₂ of the transitions between bands has local peaks of 14 at 1.6 eV, 18 at 4.2 eV and 12 at 6.4 eV. It is already over 1 at 0.3 eV, the lowest energy that is looked at, so no onset is given. A clear window, in which it stays under 1 just above the plasmon, is looked for only where the plasmon lies under 5 eV.", "At 633 nm, depending on the polarisation, it reflects 48% across c and 46% along c, a contrast of 3 points by the unrounded values.", "Between 0.5 and 5 eV, a small sphere of it in water absorbs with its most prominent peak at 2.15 eV, where its cross-section for each volume is 21 μm² per μm³ and ε is −0.01 + 9.0i for the polarisation that absorbs most. By 5 eV that cross-section has risen further, to 40. The sphere's plasmon needs ε₁ near −3.5 and a small ε₂.", "From 6.05 eV to 6.23 eV, ε₁ is negative for one polarisation and positive for another, and that is the widest of several such stretches. But to count as hyperbolic it has to be larger in size than ε₂ in both, and no such range is 0.05 eV wide. Within that stretch it comes nearest at 6.16 eV, where ε is −0.64 + 11i across c and 0.46 + 11i along c."]}, "run_times": {"this_property": ["r²SCAN single point with independent-particle optics (8 atoms, 484 k-points, 242-point k-mesh for the optics, 170 bands, k·p interpolation between the k-points): 3.5 min on 4 vCPUs (Intel Xeon)."]}}